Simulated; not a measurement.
{"material": "amorphous B₅₀Y₃₂Al₁₈ oxide", "nominal_atomic_percent": {"Al": 7.2, "B": 20.0, "O": 60.0, "Y": 12.8}, "how_its_cells_were_made": "The learned potential PET-MAD-S 1.6 cooled 6 melts of about 100 atoms (starting temperature 3300 to 4100 K) at 91 to 110 K/ps, with its pressure corrected to DFT's, to 45% of their starting temperature, and then to 300 K in a few ps. VASP, in r²SCAN+rVV10 without spin, then relaxed each glass's atoms and volume at 0 K. Springs kept the hot anions from pairing. So fast a quench leaves more disorder than a real glass has, and the composition may really crystallise or unmix.", "cell": "Number 2 of 6. One cell's values scatter about the glass's.", "atoms_in_the_cell": {"Al": 7, "B": 20, "O": 60, "Y": 13}, "structure": {"method": "A learned potential's quench, last relaxed in r²SCAN+rVV10 by our DFT code.", "cubic_cell_side_angstrom": 10.717, "positions_angstrom": {"Al": [[1.06, 1.31, 2.12], [8.6, 5.13, 3.04], [6.32, 2.97, 2.8], [3.9, 6.06, 5.41], [6.56, 9.6, 8.64], [10.36, 2.85, 4.31], [6.66, 9.57, 3.41]], "B": [[9.05, 0.5, 3.63], [2.28, 6.41, 7.53], [5.97, 5.52, 10.52], [7.48, 7.13, 4.43], [4.35, 8.72, 6.68], [8.32, 1.04, 1.39], [1.15, 8.08, 1.01], [8.17, 6.28, 6.72], [0.97, 6.93, 3.34], [5.97, 0.99, 4.79], [4.17, 3.61, 6.22], [8.55, 2.37, 8.11], [3.6, 0.54, 10.0], [6.74, 8.96, 0.71], [2.03, 2.47, 5.8], [0.75, 4.0, 8.94], [0.41, 10.2, 0.16], [8.09, 7.2, 0.01], [3.09, 7.68, 3.55], [3.56, 2.92, 1.54]], "O": [[9.68, 1.24, 4.6], [1.76, 3.11, 8.71], [6.14, 8.87, 10.19], [3.55, 6.43, 3.76], [2.01, 7.79, 0.05], [9.37, 6.92, 6.63], [9.16, 7.16, 9.91], [3.22, 3.06, 5.39], [9.56, 1.46, 8.1], [7.85, 8.19, 0.93], [3.1, 6.23, 8.59], [1.67, 7.9, 4.07], [4.15, 1.8, 9.97], [0.39, 2.82, 2.74], [4.4, 7.48, 6.23], [0.45, 9.24, 1.17], [6.21, 2.3, 4.45], [7.27, 6.38, 5.63], [4.85, 6.26, 10.52], [9.25, 4.19, 4.57], [6.98, 4.48, 3.29], [3.59, 9.73, 6.14], [8.05, 9.29, 7.82], [2.07, 1.25, 6.4], [9.39, 4.88, 1.5], [0.89, 7.06, 1.97], [3.05, 4.05, 0.97], [0.52, 4.5, 10.21], [6.2, 9.68, 1.73], [2.92, 0.1, 8.87], [4.89, 2.67, 1.86], [6.23, 0.59, 8.69], [8.14, 2.96, 9.26], [6.58, 8.09, 4.23], [3.83, 10.3, 0.23], [9.34, 0.68, 2.31], [7.92, 2.48, 6.89], [7.46, 2.06, 1.82], [8.49, 6.78, 3.61], [10.57, 4.44, 8.0], [6.21, 0.51, 6.02], [7.86, 5.31, 7.6], [10.68, 10.04, 6.74], [2.46, 5.6, 6.38], [3.63, 8.69, 2.92], [5.0, 9.05, 7.89], [4.45, 3.12, 7.45], [5.87, 4.18, 10.27], [2.73, 1.87, 1.82], [0.6, 5.74, 3.82], [1.66, 0.21, 3.36], [5.49, 0.15, 3.82], [8.12, 0.51, 0.2], [8.14, 10.32, 4.08], [1.19, 7.22, 7.45], [0.69, 0.79, 0.46], [7.26, 6.06, 10.65], [4.91, 4.65, 5.69], [0.86, 3.14, 5.54], [0.2, 9.87, 9.58]], "Y": [[0.22, 5.44, 6.04], [10.09, 8.38, 8.19], [3.84, 10.71, 2.35], [8.52, 0.26, 6.48], [1.57, 9.95, 5.27], [7.12, 4.08, 5.68], [4.44, 0.82, 7.41], [6.46, 1.96, 10.36], [0.85, 4.71, 1.63], [3.7, 4.2, 9.53], [9.04, 4.88, 9.73], [3.89, 8.08, 9.85], [0.89, 0.93, 8.41]]}}, "density": {"method": "The volume that VASP's r²SCAN+rVV10 gave after the learned potential's quench.", "known_error": "It was 4% from the measured density (root mean square) in 45 oxide glasses and dense films.", "g_per_cm3": 3.4}, "thermal_conductivity": {"method": "Calculated by the harmonic theory of Allen and Feldman, in r²SCAN+rVV10 without spin, by our plane-wave PAW DFT code. That relaxed the cell's atoms again at its volume, to 0.003 eV/Å, and found its force constants by perturbation theory, at 500 eV and Γ. They were interpolated to 4×4×4 wavevectors, with the long-ranged forces of the Born charges. A mode's diffusivity sums its couplings to the others by the heat flux, and we gave that sum's delta function a Gaussian's standard deviation of 1.4 meV, which is four spacings of the lower half of the modes. The modes have Bose–Einstein statistics, and the structure is frozen at every temperature. Anharmonicity, the long free paths of sound waves, any electrons' heat and a film's interfaces are left out.", "known_error": "It usually reads low, and it failed its check on films. For about 55 bulk oxide glasses at room temperature, it gave a median 0.8 of the measured value, and 0.65 to 1.1 for eight in ten. About a quarter of those were measured as diffusivities, which we multiplied by our own heat capacities. For 19 oxide and nitride films the median was 0.8 too, but that range was 0.5 to 1.6, and it predicted the changes between one laboratory's films no better than assuming none. In–Zn and In–Ga–Zn oxides read 0.45 to 0.75, and no oxide of Hf or Zr could be checked. Other temperatures are nearly unchecked, and the cold values can be much lower still, as Si₃N₄'s was at 100 K.", "cautions": ["Some of these results are doubtful; see the notes after them."], "at_300_k_w_per_m_k": 0.675, "along_x_y_and_z_at_300_k_w_per_m_k": [0.669, 0.671, 0.685], "by_temperature_w_per_m_k": {"100 K": 0.395, "150 K": 0.515, "200 K": 0.589, "250 K": 0.639, "300 K": 0.675, "400 K": 0.725, "500 K": 0.758, "600 K": 0.781}, "notes_on_the_results": {"cautions": ["In this cell, some interpolated modes away from Γ are imaginary, and are left out."]}}, "dielectric_response": {"method": "Perturbation theory in r²SCAN+rVV10 by our DFT code, on a shifted 2×2×2 mesh, with the ions' part from the harmonic modes at Γ. One soft mode can dominate that part in a cell.", "known_error": "These weren't themselves checked against measurements. In 356 oxide cells both constants were a median 2% above those of a method in VASP, whose static constant erred by about 25% against measured oxides. That one was 1.6 to 1.8 times too high for five of nine films with much La or Zr, and only 0.4 to 0.6 of the four highest measured constants, those of Nb₂O₅, SrTa₂O₆, LaLuO₃ and a bismuth borate.", "electronic_dielectric_constant": 2.87, "static_dielectric_constant": 9.0, "mean_born_charges_e": {"Al": 2.77, "B": 2.18, "O": -1.84, "Y": 3.64}}, "run_times": ["r²SCAN+rVV10 relaxation, perturbation theory with a field and Allen–Feldman sums in our DFT code (100 atoms): 383 s on 16 vCPUs (AMD EPYC)."]}